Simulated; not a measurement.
{"formula": "La4Pt3", "space_group": "R-3c", "property": "electric field gradients and quadrupole couplings", "method": {"name": "r²SCAN", "program": "dft", "known_error": "These runs use's own PAW data, which differ from the ground state's."}, "notes": ["The gradients are for atoms at rest. Vzz is the tensor's principal value of largest size. A coupling is the size of eQVzz/h, for the isotope's tabulated quadrupole moment Q (Stone, IAEA, INDC(NDS)-0833, 2021). A site's number counts its element's sites in the structure's order.", "Spin–orbit coupling is left out, which can move the gradients at and beside Pt. In our tests it moved some heavy elements' by next to nothing, and Bi's in Bi₂Se₃ by over half.", "We haven't compared a gradient at Pt with measurement, so the known error doesn't cover it."], "caution": "Some of these results are doubtful; see the notes after them.", "structure": {"cell": {"a": 13.341, "c": 7.6}, "sites": [["La", "6b", 0, 0, 0], ["La", "18e", 0.4491, 0, 0.25], ["Pt", "18e", 0.1851, 0, 0.25]], "relaxed_in": "r²SCAN", "starting_structure": "a calculated one from the Alexandria database"}, "values": {"sites": {"La1": {"Vzz_1e21_V_per_m2": 0.12, "asymmetry": 0.0, "isotope": "139La", "quadrupole_coupling_size_MHz": 0.601, "highest_NQR_line_MHz": 0.129}, "La2": {"Vzz_1e21_V_per_m2": 8.38, "asymmetry": 0.65, "isotope": "139La", "quadrupole_coupling_size_MHz": 41.7, "highest_NQR_line_MHz": 8.55}, "Pt": {"Vzz_1e21_V_per_m2": 24.8, "asymmetry": 0.35, "Vzz_axis": "at 16° to its shortest bond (to La)"}}}, "ground_state": {"method": "r²SCAN", "program": "dft", "energy_above_hull_meV_per_atom": 0, "magnetic_order": "none"}, "notes_on_the_results": {"notes": ["By Löwdin's projections in the DFT code, Pt's d orbitals hold 9.00 electrons, and dxy + dx²−y² − (dxz + dyz)/2 − dz² is +0.07, with z along the axis of Vzz. These counts move charge from anions to cations, so they compare only between sites with like neighbours, and to about 0.03 electron. A positive imbalance makes Vzz more positive, but uneven p orbitals, which aren't counted, often outweigh it.", "The gradient at Pt is what is left of large parts that cancel.", "At La1 and La2, a coarser mesh of k-points may change the gradient by up to a quarter, or by 0.04 × 10²¹ V/m² where it is small."]}, "run_times": {"this_property": ["r²SCAN single point with electric field gradients (14 atoms, 500 k-points): 2.2 min on 4 vCPUs (Intel Xeon).", "r²SCAN single point with electric field gradients on a coarser k-mesh as a check (14 atoms, 256 k-points): 45 s on 4 vCPUs (Intel Xeon).", "r²SCAN single point (14 atoms, 256 k-points): 21 s on 16 vCPUs (AMD EPYC).", "Together these used 17 vCPU-minutes."]}}